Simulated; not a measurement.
{"formula": "MnZn5", "space_group": "Amm2", "property": "magnetic ground state among collinear orders", "method": {"name": "r²SCAN", "program": "dft", "known_error": "On metals of V to Ni other than oxides and halides in our tests, it told rightly whether a magnet has a net moment or is an antiferromagnet in 82 of 96, made strong magnets' net moments 14% too large on average, and gave moments to 13 of 22 that have no magnetic order. Its competing phases and elements may have used any of our builds. Put on one zero, their energies agreed within 0.13 meV per atom in nine of ten, but about one magnetic run in fifty ended in another state."}, "notes": ["The moments are spins alone, and a site's is that within a sphere whose radius is about 0.4 of its atom's shortest bond.", "A label such as Zn1 counts that element's sites, in the structure's order.", "Plain r²SCAN's moments in the antiferromagnetic metals that we tested were about right where the measured ones are large, but 1 to 2 μB too high where those are about 2 μB or less. Plain r²SCAN also gives moments, small or large, to many metals that have no magnetic order."], "caution": "Some of these results are doubtful; see the notes after them.", "structure": {"cell": {"a": 4.325, "b": 2.786, "c": 14.056}, "sites": [["Mn", "2a", 0, 0, 0], ["Zn", "2a", 0, 0, 0.334], ["Zn", "2a", 0, 0, 0.6635], ["Zn", "2b", 0.5, 0, 0.2189], ["Zn", "2b", 0.5, 0, 0.5516], ["Zn", "2b", 0.5, 0, 0.8877]], "relaxed_in": "r²SCAN", "starting_structure": "a calculated one from the Alexandria database"}, "values": {"magnetic_order": "antiferromagnetic", "kind_of_order_is_decided_in_this_method": false, "net_moment_μB_per_formula_unit": 0.0, "site_moments_μB": {"Mn": [3.68, -3.68], "Zn1": [0.04, -0.04, 0.0], "Zn4": [0.05, -0.05, 0.0]}, "list_of_orders": [{"order": "parallel spins", "energy_meV_per_magnetic_atom": 0}, {"order": "the ground state's order (spins opposed in half of the Mn–Mn pairs at 2.82 Å, none at 4.30 Å and 3/4 at 7.16 Å)", "energy_meV_per_magnetic_atom": 3.0}, {"order": "spins opposed in half of the Mn–Mn pairs at 2.82 Å, none at 4.30 Å and 1/4 at 7.16 Å", "energy_meV_per_magnetic_atom": 7.6}, {"order": "spins opposed in none of the Mn–Mn pairs at 2.82 Å, none at 4.30 Å and all at 7.16 Å", "energy_meV_per_magnetic_atom": 15.1}, {"order": "spins opposed in all of the Mn–Mn pairs at 2.82 Å, none at 4.30 Å and half at 7.16 Å", "energy_meV_per_magnetic_atom": 23}]}, "ground_state": {"method": "r²SCAN", "program": "dft", "energy_above_hull_meV_per_atom": 35}, "notes_on_the_results": {"notes": ["By their coarse meshes of k-points, the list's energies can be several meV off.", "Another structure of this formula, one from Alexandria in space group Cmmm, lies 24 meV per atom below the crystal.", "The magnetic order is undecided, since the lowest states are too close to rank with confidence. One of them has a net moment of 3.8 μB per formula unit, and the values are for another. Spins are opposed in half of the Mn–Mn pairs at 2.79 Å.", "This is the lowest state found from nine collinear starts. The list's distances and energies, per Mn, are from rougher runs with fewer k-points, on the structure relaxed from parallel spins. With the two compared states relaxed and with the full k-points, this state lies 0.4 meV per Mn below parallel spins. The list leaves out further states, from +21 up.", "In its magnetic order, a distortion shifts atoms by up to 0.02 Å, which is averaged out in the structure that is given."]}}